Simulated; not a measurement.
{"formula": "TiCoRuAl", "space_group": "F-43m", "property": "band gap", "method": {"name": "HSE06, without phonons or spin–orbit coupling, but for the values that name the coupling", "program": "dft", "known_error": "In our tests on eight compounds of Cr, Fe, Co or Ni without moments, HSE06's gap was always wider than the measured one, by 0.5 to 2.3 eV, about as much as it lay above plain r²SCAN's."}, "notes": ["In our tests on eight semiconductors of Ru or Ir, HSE06's gaps were 0.3 eV wider than measured on average, and r²SCAN's were the nearer in six.", "The change that spin–orbit coupling makes to the gap is from HSE06 made self-consistent with it."], "values": {"band_gap_eV": 0.82, "gap_type": "direct", "valence_top_at": "Γ", "conduction_bottom_at": "Γ", "least_direct_gap_eV": 0.82, "band_gap_with_spin_orbit_eV": 0.8, "least_direct_gap_with_spin_orbit_eV": 0.8}, "structure": {"cell": {"a": 5.917}, "sites": [["Ti", "4a", 0, 0, 0], ["Co", "4c", 0.25, 0.25, 0.25], ["Ru", "4d", 0.75, 0.75, 0.75], ["Al", "4b", 0.5, 0.5, 0.5]], "relaxed_in": "r²SCAN", "starting_structure": "a calculated one, made by putting other elements into a structure from the Materials Project or the Crystallography Open Database and relaxing it with the learned potential PET-OMat"}, "ground_state": {"method": "r²SCAN", "program": "dft", "energy_above_hull_meV_per_atom": 0, "band_gap_eV": 0.15, "magnetic_order": "none"}, "run_times": {"this_property": ["HSE06 single point with band energies, 2 runs (4 atoms, 7×7×7 k-mesh): 12 s (bands at 2 k-points) and 14 s (bands at 4 k-points) on 16 vCPUs (AMD EPYC).", "r²SCAN+SOC single point with band energies (4 atoms, 6×6×6 k-mesh, with a search for the band edges over many further k-points): 8 s on 4 vCPUs (AMD EPYC).", "HSE06+SOC single point with band energies, 2 runs (4 atoms, 7×7×7 k-mesh): 75 s (bands at 1 k-point) and 78 s (bands at 2 k-points) on 16 vCPUs (AMD EPYC).", "Together these used 48 vCPU-minutes."]}}